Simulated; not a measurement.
{"formula": "Mg3CdSe4", "space_group": "P-43m", "property": "lattice thermal conductivity", "of": {"temperature_K": 600}, "method": {"name": "the phonons' Boltzmann equation with three-phonon, four-phonon and isotope scattering, and wave-like tunnelling between branches, on forces from r²SCAN+rVV10", "program": "The DFT code, phono3py 4.13 and FourPhonon 1.3, with our own scripts for the force constants", "known_error": "In our tests near 300 K, some in PBEsol, crystals that were too anharmonic for this method or had imaginary modes came out at 0.3 to 4 times the measured value."}, "notes": ["Mg and Cd are ordered here on sites with like surroundings, over which a real sample may mix them at random. The conductivity is the ordered model's. Scattering by disorder is left out, so the disordered alloy's may be several times lower, above all where it mixes unlike masses.", "Wavevectors q are in the reciprocal axes of the conventional cell.", "The remaining notes are on the crystal's structure and ground state.", "The gap in r²SCAN+rVV10 is typically 20 to 30% too narrow, by our tests."], "caution": "Some of these results are doubtful; see the notes after them.", "values": {"conductivity_W_per_m_K": null}, "structure": {"cell": {"a": 5.97}, "sites": [["Mg", "3c", 0, 0.5, 0.5], ["Cd", "1a", 0, 0, 0], ["Se", "4e", 0.2556, 0.2556, 0.2556]], "relaxed_in": "r²SCAN+rVV10", "starting_structure": "a calculated one, made by putting other elements into a structure from the Materials Project or the Crystallography Open Database and relaxing it with the learned potential PET-OMat"}, "ground_state": {"method": "r²SCAN+rVV10", "program": "dft", "energy_above_hull_meV_per_atom": 19, "magnetic_order": "none"}, "notes_on_the_results": {"notes": ["The conductivity isn't settled, since in displacements as large as thermal motion's at 600 K the cubic forces are 30.8% of the harmonic ones, and we trust force constants of the lattice at rest only up to 30%. Its phonons' widths are on average 2.4% of their frequencies. The fitted force constants give no imaginary phonon.", "The solution itself came to 3.70 W/(m K), as a mean over directions. That and the figures below may be far off, and count as no values. In our tests, crystals that were too anharmonic mostly came out at 0.4 to 0.9 times their measured conductivities, but CuI at 4 times. The force constants were fitted to the forces in 78 randomly displaced supercells, with Born charges found by perturbation theory with r²SCAN.", "The heat capacity is 1.53 MJ/(m³ K). In displacements as large as classical thermal motion's, the cubic forces are 31% of the harmonic ones. The strongest bonds set that figure, which says little of a loosely held atom. Over all the modes, most of which carry little heat, the phonons' widths are on average 2.4% of their frequencies, and would be 1.0% without four-phonon scattering. Four-phonon collisions make 28% of the scattering of those that carry the heat.", "Half of the heat is carried by phonons below 39 cm⁻¹, and nine tenths below 100, in a spectrum that reaches 332 and whose widest gap runs from 195 to 267. Half is carried by free paths of over 39 nm, in modes that hold 1.5% of the heat capacity. Half is carried by phonons that are faster than 2.1 km/s, and half by those that live longer than 17 ps. These medians follow whichever modes still carry the heat, so more scattering can raise them.", "By frequency, in steps of 20 cm⁻¹ from zero, the shares of the heat are 15, 39, 16, 12, 9, 3 and 3%, with 3% above 140. By branch, counted from the lowest at each wavevector, the first 6 carry 25, 25, 18, 1, 3 and 7%, and the other 18 together 20%.", "These are the 8 modes with the largest shares of the heat on this mesh of 1,331 wavevectors, each with its number of equivalent wavevectors, its frequency, speed and lifetime, and their joint share: branch 3 at q = (1/11, 1/11, 0), ×12, 31 cm⁻¹, 4.1 km/s, 43 ps, 5.7%; branch 1 at q = (1/11, 0, 0), ×6, 12 cm⁻¹, 2.3 km/s, 200 ps, 5.0%; branch 2 at q = (1/11, 0, 0), ×6, 12 cm⁻¹, 2.3 km/s, 200 ps, 5.0%; branch 3 at q = (1/11, 0, 0), ×6, 20 cm⁻¹, 3.9 km/s, 66 ps, 4.7%; branch 1 at q = (2/11, 1/11, 0), ×24, 20 cm⁻¹, 2.3 km/s, 40 ps, 2.7%; branch 2 at q = (2/11, 1/11, 0), ×24, 28 cm⁻¹, 2.3 km/s, 34 ps, 2.1%; branch 2 at q = (1/11, 1/11, 0), ×12, 20 cm⁻¹, 2.5 km/s, 40 ps, 2.1%; branch 3 at q = (2/11, 1/11, 0), ×24, 46 cm⁻¹, 3.3 km/s, 14 ps, 2.0%. The modes nearest Γ also stand for the longer waves that the mesh misses, so their shares, and those of the lowest frequencies, depend on the mesh. The four-phonon rates are sampled at random, so the lifetime and share of a mode that is scattered mostly that way can be far off.", "It would be 45% higher without four-phonon scattering, 2% higher with one isotope of each element, and 2% lower by relaxation times, which treat every collision as resisting the flow. Tunnelling between modes gives 4% of it, or 0.15 W/(m K), which is left out of the shares of the heat above. Our own correction for the longest sound waves, which phono3py's mesh samples poorly, gives 10% of the conductivity. In grains of 100 nm, whose walls scatter every phonon, it is 2.45 W/(m K), or 66% as much. Of the heat in those grains, tunnelling aside, half is carried below 49 cm⁻¹ and nine tenths below 120, and the lowest three branches carry 55%. Tunnelling isn't calculated again for the mean values without four-phonon scattering, with one isotope of each element and in grains, but is held at 0.15 W/(m K).", "By the fitted force constants, the lowest optical mode at Γ is 59 cm⁻¹, with 49% of its kinetic energy on Se, 39% on Cd and 12% on Mg; and the lowest mode of the waves that double the cell, at R, is 40 cm⁻¹, with 54% of its kinetic energy on Cd and 42% on Se. Under 40 cm⁻¹ the fit can be off by tens of cm⁻¹, and can hide a weak instability.", "A separate calculation of its harmonic spectrum, by frozen waves, found no imaginary mode at its own wavevectors."]}, "run_times": {"this_property": ["Drawing of randomly displaced supercells: 1 s on 4 vCPUs (AMD EPYC).", "r²SCAN+rVV10 single point, 65 runs: from 9 s (24 atoms, 9 k-points) to 98 s (40 atoms, 2×2×2 k-mesh) on 4 vCPUs, summing to 37 min.", "r²SCAN+rVV10 single point, 17 runs: from 5 s (32 atoms, 2×2×2 k-mesh) to 26 s (40 atoms, 2×2×2 k-mesh) on 16 vCPUs, summing to 3.1 min.", "r²SCAN DFPT permittivity and Born charges with their ground state (8 atoms, 5×5×5 k-mesh, further k-points of its own for the field's response): 26 s on 4 vCPUs (Intel Xeon 6975P-C).", "phono3py and FourPhonon, phonon Boltzmann transport with three-phonon scattering and randomly sampled four-phonon processes, after a fit of force constants to given forces (8 atoms, 1,331 three-phonon q-points): 52 s on 16 vCPUs (Intel Xeon).", "Together these used 3.6 vCPU-hours."]}}